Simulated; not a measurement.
{"film": "TiSi2", "face": "C49-TiSi₂(021)", "precursor": "Ti(N(CH3)2)2Cl2", "co_reactants": ["SiH3CH3"], "about": "A calculated cycle of thermal atomic layer deposition (ALD), in growth on one face of the film itself, so it says nothing of nucleation on another material. Its values are calculated, and use a measurement only where they say so. The precursor and the process may never have been tried, and volatility wasn't calculated. * marks an adsorbed species, (g) a gas and (s) a solid. Formulas show which atoms are joined, and no multiple bonds.", "caveat": "In rev-vdW-DF2's tests of this slab with Cl, CO and an adatom, a finer k-mesh than the energies' moved an energy of adsorption by up to 0.010 eV (0.7%), a wider cell (where the site was the same) by 0.01 eV (0.8%), and more held layers by 0.04 eV (3.3%), where the percentages are of those energies' mean size. By rev-vdW-DF2's static energies this ending would take up more Si even at the film's Si-poor limit, so a lone fragment here binds to a face that would probably be partly covered. The solid TiSi2 of a cycle's reactions is the usual form, against which this one's static energy is -0.015 eV an atom in rev-vdW-DF2. The film is taken to be this form of the crystal, though it may grow in another, or be amorphous.", "series": ["Thermal ALD on C49-TiSi₂(021) with SiH3CH3, in which the metal's precursor changes", "Thermal ALD on C49-TiSi₂(021) from Ti(N(CH3)2)2Cl2, in which the co-reactant changes", "Thermal ALD from Ti(N(CH3)2)2Cl2 and SiH3CH3, in which the film or its face changes"], "conditions": "Ti(N(CH3)2)2Cl2 at 10 Pa for 2 s, then SiH3CH3 at 100 Pa for 10 s, each followed by 5 s in vacuum.", "method": {"slab": "The slab was cut from the crystal at rev-vdW-DF2's lattice (a = 3.537, b = 13.585, c = 3.572 Å), and is 8.6 Å thick, with its lowest 56% of atoms held and Si outermost. In rev-vdW-DF2 it had the lowest surface energy, by only 0.1%, of 34 endings of 9 low-index faces that aren't polar, each in its smallest cell, at chemical potentials midway between those of the film's equilibria with its two neighbouring solids.", "dft": "Plane-wave PAW DFT in our DFT code. Each adsorbed fragment and each step was calculated alone on a slab about 11 to 14 Å wide. Learned potentials proposed poses and paths, and rev-vdW-DF2 gave the structures and the adsorbates' harmonic vibrations. r²SCAN+rVV10, optB88-vdW and RPBE are single points on those. optB88-vdW is close kin to rev-vdW-DF2, so their agreement shows little. RPBE has no dispersion, and can leave a molecule unbound on those structures, which acts as a false barrier to its landing, so its kinetics means little for bulky precursors.", "network": "The steps were listed by rule: the loss of each ligand, the scissions of small fragments, chosen transfers of H and of ligands, and the ways to volatile products. A step outside that list may be faster. A metal complex or silane that any of our cycles doses is taken only in the pose in which it lands, even where a step makes it on the face. Some have a form that is lower by 0.2 to about 2 eV, so such a step can be far too slow. A larger ligand breaks down only by the one or two routes that a rough search with the learned potential PET-MAD found easiest, and takes H in one order. That choice matters: for one Ru precursor, adding other cycles' carbon fragments cut the growth 7 to 600 times, and the precursor's own deposition thousands of times.", "rates": "Harmonic transition-state theory, on the adsorbates' own modes less a saddle's lowest, with those under 50 cm⁻¹ raised to that, and ideal gases with their full entropy. There's no tunnelling, and equivalent paths count once. Diffusion and a molecule's landing in its adsorbed state are assumed to have no barrier. An atom joins or leaves a solid, with no barrier, as a bare adatom. On a flat face a lone one usually lies well above the solid, so the last ligand may leave more easily at a real step or island. A metal atom can also do so with one of the face's O, as at a kink, and in a further run with one halogen. Either can give etching, which may or may not be real. Where DFT's layers of a compound film's own elements, or of Al or Zn, gather into islands, atoms also pass straight between those and the solids, which can speed etching as well as growth, though a step's values are a lone adatom's. Other atoms first have to leave theirs.", "simulation": "Our own mean-field rate equations, with 15 sites a nm² and nothing fitted to measurements, ran from the clean face for up to 100 cycles. Residues can go on building up for thousands, so even a growth that isn't marked as still changing may later fall, or stop. By-products never return, one with a metal, Si or B but no C or H leaves no faster than its vapour pressure in that functional allows (where it isn't also a reactant, and the calculated solids and 100 Pa of O2 can make it up; RPBE's is often many powers of ten above the others', and can give false etching), and the face keeps its structure. In a cycle, residues stay on top and block the face, and a solid that their chemical potentials favour is only noted. The precursor was also run by itself, on the steps that all its cycles on this face share, and once more with its metal's carbides, nitrides, oxides and phosphides free to grow and one atomic layer of the film within reach. Any carbon of its own can also become graphite, with no barrier, in a third such run, and in no other. In those three its own O, and its N except on a nitride, are crowded as its other fragments are. No other solid has a surface of its own, so the model can miss the growth of an oxide that ends a real window. The cycles ended sooner only where they repeated exactly, or were very slow to integrate. Any others are marked as still changing if their deposit varied by over 5% plus 0.005 atoms a nm² in the last 30, unless they swing. A swing's mean can depend on the time steps. The metal and each calculated compound of the film's two elements can grow, with no barrier to nucleation or to mixing, though a bare metal atom reaches a compound only through its pure solid, and one atomic layer of the earlier film can react in each cycle, or in the whole of a reactant's run by itself. Many windows rest on that depth. Si or B that nothing takes up stays adsorbed, so its dose limits itself by assumption. Bare foreign adatoms that are under 1e-20 a site name no solid, unless the face also holds islands of them, or bare carbon chains.", "crowding": "A fragment's binding weakens as in DFT's layers of it, or of one with the same two or more atoms other than H, and steeply beyond the densest, which a small cell can make too sharp for a large ligand. Any other, and NH3, is raised by the layer's spreading pressure times its van der Waals footprint, and if it's volatile by at most its binding. Any attraction in DFT's layers is left out, unless single atoms gather into islands. A gas with a calculated vapour pressure counts as volatile above 1e-4 Pa, a sharp switch that can itself start or stop the growth. Only this cycle's own layers lend their curves, so another cycle on this face may crowd the same fragment differently. A molecule that may lie on top of the layer takes almost no room, so one that evaporates slowly can pile up past a layer. A metal complex's saddle is raised as its reactants are, and any other by the mean of its two sides. There are no hydrogen bonds between unlike species, so NH3 and H2O are hindered too much. In 5678 of our rev-vdW-DF2 calculations of a fragment or a saddle in a layer of another, made after this rule was chosen, the mean rise was 0.52 eV, and 0.80 eV by this rule, whose mean error was 0.50 eV (77% of the rises' mean size). 40% of those layers were of O, CO, Cl or F, and 75% on pure metals. A full layer can jam, since a step's products need their whole size in it, which can give a false lack of growth. Growth can be very sensitive to those sizes: making one residue 7% smaller cut one cycle's a hundredfold, and giving fragments that differ only in H their own sizes, in place of one, moved some onsets by over 200 K, in several functionals alike. The model also assumes that H crowds only H, that bare metal atoms crowd only each other, that a co-reactant's own O, N, halogen, Si, B, Al or Zn species crowd only each other (but for O beside a halide or oxide precursor), and that all the rest crowd each other. In DFT's layers those groups do crowd each other. The assumption stands in for a real layer's defects and for reactions on top of it, so the groups' amounts can add up to more than a real face holds. One further run has a single group. Where a layer was calculated in two cells, and its lone fragment binds more strongly in the wider one than in the narrower, that gain is left out, as is any smaller repulsion."}, "checks_against_measurements": ["This model missed our pass mark against published processes (70% of each outcome right, and temperatures within 50 K, better than guessing their median and 75% in order). So did an earlier version, whose cases guided its changes. It ran at its own doses, on flat faces, and is fitted to no case, but wasn't built blind to any. Growth counted, self-limited or not, at any temperature that the paper tried, unless one foreign solid stayed favoured. The figures are rev-vdW-DF2's. Its new cases are too few for a pass. Of 6 processes that grew the metal, it grew it in 3, but all of those are just old cases with one more dose. In 6 that grew an oxide or a nitride, it grew no metal, but nothing else either. For 7 precursors, its temperatures of decomposition were a mean 219 K from the published ones (42% of the absolute temperature; +162 K with its sign), or 120 K (23%; +40 K) if their carbon can become graphite, against 85 K for guessing their median. Many of the published ones are only upper bounds, and one is disputed. On the old cases, which are no test of the changes, it grew the metal in 19 of the 24 that did (RPBE in 4, and rev-vdW-DF2 in 2 if every adsorbate crowds every other), and wrongly in 3 of the 11 that didn't. It was off by 78 K (16%; +58 K) in 18 lowest reported temperatures of growth, against 47 K for guessing, and by 267 K (50%; +255 K) in 8 of decomposition, or 126 K (24%; +37 K) with graphite, against 86 K. Temperatures outside 50 to 650 °C count as those ends, and without graphite 9 of the 15 precursors didn't decompose below 650 °C. Most of the processes that grew the metal burn the ligands of Ru, Rh or Ir, and none confirms the model's growth from a chloride, or of a silicide or an aluminide.", "The model also missed our pass mark on published processes for Co, Cu, Ni, Pt, W and four nitrides, with no silicide or aluminide among them. They were listed beforehand, but the model was then changed after runs on closely related cycles, and a few weren't calculated. In rev-vdW-DF2 it grew the metal in 13 of 15 that did (7 if every adsorbate crowds every other, and 4 in RPBE), though two of those were only a Cu precursor's own decomposition. The count stayed at 13 until more of nitrogen's steps were added, which made it 14, but that came after these results had been seen, so the gain is no test. It grew the metal in just 2 of 12 more that had been set aside as poorer tests. It grew a conducting nitride in 2 of 10 that did, and only from 450 °C. Of 28 that gave an oxide, another nitride or nothing, it wrongly grew the conductor in 11 (4 with that crowding), and nothing in 14. With O₂ or O₃ as the only co-reactant, all 12 processes of Co, Cu, Ni and W really gave oxides, but it gave the metal in 7. It was off by a mean 122 K (23% of the absolute temperature; +89 K with its sign) in 11 lowest reported temperatures of growth, most of all on the nitrides, against 79 K for guessing their median. In 11 temperatures of decomposition, many only bounds and none on Cu or Ni, it was off by 264 K (51%; +264 K), or 135 K (26%; +84 K) with graphite, against 66 K. Those figures count as 650 °C the 2 that didn't grow below that, and the 7 that didn't decompose (1 with graphite).", "Against the tabulated enthalpies of 26 whole reactions of 12 precursors (halides, carbonyls and RuO₄), for each molecule of precursor, the mean absolute error was 1.57 eV (47% of the mean size) in rev-vdW-DF2, 1.59 (47%) in r²SCAN+rVV10, 1.94 (57%) in optB88-vdW and 1.76 (52%) in RPBE. Every one was too far uphill in every method, so the methods' spread doesn't show this error. VASP repeated three of them in all but RPBE, and was a further 0.05 to 0.36 eV uphill (2% to 13% of the error). In rev-vdW-DF2, 93 differences between them of over 0.3 eV (5.1 on average) were 15% off, and 95% had the right sign. So rev-vdW-DF2 missed our pass mark (0.5 eV and 15%). For 3 that burn two precursors' ligands, the mean absolute error was 5.53 eV (8.9% of the mean size) in rev-vdW-DF2, 4.46 (7.1%) in r²SCAN+rVV10, 5.67 (9.1%) in optB88-vdW and 4.88 (7.8%) in RPBE. So rev-vdW-DF2 missed our pass mark (the same).", "Against 15 barriers of small molecules on Ru, Rh, Ir and NiAl, derived from measurements (three are those of functionals that match molecular beams, one of them RPBE), the mean absolute error was 0.41 eV (46% of the mean size) in rev-vdW-DF2, 0.50 (55%) in r²SCAN+rVV10, 0.35 (39%) in optB88-vdW and 0.16 (18%) in RPBE. On average rev-vdW-DF2 put the 7 from the gas 0.56 eV (77%) too low, the 5 splittings on the surface 0.29 eV (31%) too low and the 3 recombinations 0.28 eV (22%) too high. In rev-vdW-DF2, 29 differences between them of over 0.2 eV (0.87 on average) were 58% off, and 86% had the right sign. So rev-vdW-DF2 missed our pass mark (0.2 eV and 25%, with differences under 50% off and 85% right in sign). RPBE met it. Trends between faces are barely tested. No measured case had a halogen, a precursor or a large ligand, or was on Mo or a silicide.", "Against 9 binding energies of H, O and small molecules on Ru, Rh and Ir, derived from measurements, the mean absolute error was 0.33 eV (29% of the mean size) in rev-vdW-DF2, 0.49 (43%) in r²SCAN+rVV10, 0.33 (29%) in optB88-vdW and 0.29 (25%) in RPBE. In rev-vdW-DF2, all of them were too strong. RPBE's error is mostly that of NH₃ and two alkanes, which it binds too weakly or not at all. In rev-vdW-DF2, 7 differences between them of over 0.2 eV (0.61 on average) were 25% off, and 100% had the right sign. So rev-vdW-DF2 missed our pass mark (0.2 eV and 25%, with differences under 50% off and 85% right in sign). Trends between faces are barely tested. No measured case had a halogen, a precursor or a large ligand, or was on Mo or a compound."], "this_network": {"fragments": 83, "steps": {"with a saddle": 135, "with no saddle on their lowest proposed path": 3, "with an estimated top": 1, "dropped, since a fragment of theirs falls apart by itself": 1}, "layers": 18}, "how_steps_are_given": "Each functional's list is the reaction energy and the barrier (electronic, in eV), and log10 of the rate constant per second at 200, 300 and 400 °C. All are for the bare face, and count from reactants that lie apart, so crowding changes them. A rate is the constant times each reactant's coverage, and a landing's is for one site at its dose's pressure. The bonds and the prefactor are rev-vdW-DF2's, and the prefactor goes with the electronic barrier at 300 °C. The lists of fastest steps rank only scissions, chosen transfers and desorption, and not additions or most other reverse steps, which may be faster.", "cycle": {"simulation": "rev-vdW-DF2's at 400 °C", "outcome": "no growth of TiSi2, with solid SiC favoured; the precursor by itself deposits more if its residues can form TiC", "route": "A closed route for one unit of film, which doesn't run at any useful rate. It's pieced together from the commonest steps in any of that simulation's cycles, with a preference for taking up a co-reactant and for ordinary by-products.", "net": {"reaction": "Ti(N(CH3)2)2Cl2(g) + 2 SiH3CH3(g) → TiSi2(s) + 2 CH3NCH2(g) + 2 H2(g) + 2 CH4(g) + 2 HCl(g)", "electronic energy, and free energy at 200, 300 and 400 °C with each gas at 1 bar, in eV": {"rev-vdW-DF2": [3.61, 0.44, -0.15, -0.75], "r²SCAN+rVV10": [4.12, 0.95, 0.36, -0.24], "optB88-vdW": [4.18, 1.01, 0.42, -0.17], "RPBE": [3.38, 0.22, -0.37, -0.97]}, "agreement": "The functionals disagree on the sign at 300 °C, where they differ by up to 0.79 eV, or 243% of its mean size.", "by_other_methods": {"about": "Enthalpy at 298 K, partly from measurement. The gases and the solid's free atoms are in each method, in Gaussians, with rev-vdW-DF2's vibrations. The atoms condense by their elements' measured enthalpies of sublimation (CRC Handbook, 2000), and a compound forms from its elements in rev-vdW-DF2. It has no spin–orbit coupling, whose lowering of a heavy atom would put deposition further downhill. No rate or simulation uses it. Against the tabulated enthalpies of 12 reductions of gaseous halides and oxides by H₂, the mean absolute error was 0.46 eV (20% of the mean size) in ωB97M-V, 0.55 (23%) in ωB97M(2) and 0.35 (15%) in CCSD(T). So ωB97M-V missed our pass mark (0.5 eV and 15%). On the 26 reactions by which the slabs' methods were checked, the mean absolute error was 0.72 eV (21% of the mean size) in ωB97M-V, 0.85 (25%) in ωB97M(2) and 0.32 (9.4%) in CCSD(T). On the 3 that burn ligands, the mean absolute error was 1.68 eV (2.7% of the mean size) in ωB97M-V, 1.68 (2.7%) in ωB97M(2) and 0.32 (2.1%) in CCSD(T) (on the 1 that gave a value). No scored case had Rh or Ir.", "enthalpy_at_25_°C_eV": {"CCSD(T)": 2.99, "ωB97M-V": 2.66, "ωB97M(2)": 3.04}}}, "doses": [{"dose": "Ti(N(CH3)2)2Cl2", "sum": "Ti(N(CH3)2)2Cl2(g) + 2 Si* → TiSi2(s) + 2 CH3NCH2(g) + 2 HCl(g)", "steps": [{"step": "Ti(N(CH3)2)2Cl2(g) → Ti(N(CH3)2)2Cl2*", "rev-vdW-DF2": [-1.69, 0.0, 3.7, 3.7, 3.7], "r²SCAN+rVV10": [-1.89, 0.0, 3.7, 3.7, 3.7], "optB88-vdW": [-1.66, 0.0, 3.7, 3.7, 3.7], "RPBE": [0.32, 0.32, -8.6, -7.8, -7.1]}, {"step": "Ti(N(CH3)2)2Cl2* → Ti(N(CH3)2)2Cl* + Cl*", "note": "Its lowest proposed path had no saddle. Any further barrier is the height of a pose on that path over the lowest one.", "rev-vdW-DF2": [-0.4, 10.8, 11.0, 11.2], "r²SCAN+rVV10": [-0.47, 0.03, 11.9, 11.9, 12.0], "optB88-vdW": [-0.37, 10.8, 11.0, 11.2], "RPBE": [-0.34, 0.27, 9.3, 9.8, 10.2], "log10_prefactor": 12.2}, {"step": "Ti(N(CH3)2)2Cl* → Ti(N(CH3)2)Cl* + N(CH3)2*", "rev-vdW-DF2": [-0.55, 0.1, 12.1, 12.3, 12.4], "r²SCAN+rVV10": [-0.56, 0.1, 12.0, 12.2, 12.3], "optB88-vdW": [-0.48, 0.1, 12.0, 12.2, 12.3], "RPBE": [-0.43, 0.02, 12.8, 12.9, 12.9], "bonds_at_the_saddle": "Ti–N 2.88 Å", "log10_prefactor": 13.1}, {"step": "Ti(N(CH3)2)Cl* → Ti(N(CH3)2)* + Cl*", "times": "2", "rev-vdW-DF2": [0.22, 0.81, 5.2, 6.7, 7.7], "r²SCAN+rVV10": [0.25, 0.78, 5.6, 7.0, 8.0], "optB88-vdW": [0.25, 0.8, 5.4, 6.8, 7.8], "RPBE": [-0.03, 0.37, 10.0, 10.6, 11.1], "bonds_at_the_saddle": "Ti–Cl 3.12 Å", "log10_prefactor": 13.9}, {"step": "Ti(N(CH3)2)* → Ti(CH3NCH2)* + H*", "times": "2", "rev-vdW-DF2": [0.18, 0.99, 3.2, 4.8, 5.9], "r²SCAN+rVV10": [0.11, 1.05, 2.6, 4.3, 5.5], "optB88-vdW": [0.24, 1.05, 2.6, 4.3, 5.5], "RPBE": [0.33, 1.19, 1.1, 3.1, 4.5], "bonds_at_the_saddle": "C–H 1.79 Å", "log10_prefactor": 13.5}, {"step": "Ti(CH3NCH2)* → Ti* + CH3NCH2*", "times": "2", "rev-vdW-DF2": [0.4, 1.19, -0.5, 1.7, 3.2], "r²SCAN+rVV10": [0.37, 1.26, -1.2, 1.1, 2.8], "optB88-vdW": [0.44, 1.19, -0.5, 1.7, 3.2], "RPBE": [0.78, 1.58, -4.7, -1.7, 0.3], "bonds_at_the_saddle": "Ti–N 2.53 Å", "log10_prefactor": 12.2}, {"step": "CH3NCH2* → CH3NCH2(g)", "times": "2", "rev-vdW-DF2": [1.69, 1.69, 0.9, 3.8, 5.9], "r²SCAN+rVV10": [1.88, 1.88, -1.1, 2.2, 4.5], "optB88-vdW": [1.67, 1.67, 1.1, 4.0, 6.1], "RPBE": [0.7, 0.7, 11.4, 12.5, 13.1], "log10_prefactor": 18.7}, {"step": "Ti* + Cl* → TiCl*", "rev-vdW-DF2": [-0.67, 0.54, 7.0, 8.0, 8.7], "r²SCAN+rVV10": [-0.66, 0.69, 5.4, 6.7, 7.6], "optB88-vdW": [-0.74, 0.46, 7.9, 8.7, 9.3], "RPBE": [-0.89, 0.64, 5.9, 7.1, 7.9], "bonds_at_the_saddle": "Ti–Cl 2.95 Å", "log10_prefactor": 12.8}, {"step": "TiCl* + N(CH3)2* → Ti(N(CH3)2)Cl*", "rev-vdW-DF2": [0.22, 0.51, 8.1, 9.0, 9.7], "r²SCAN+rVV10": [0.21, 0.52, 7.9, 8.9, 9.6], "optB88-vdW": [0.2, 0.47, 8.6, 9.4, 10.0], "RPBE": [0.23, 0.23, 10.8, 11.3, 11.7], "bonds_at_the_saddle": "Ti–N 3.05 Å", "log10_prefactor": 13.5}, {"step": "Cl* + H* → HCl*", "times": "2", "rev-vdW-DF2": [1.66, 1.71, -4.5, -1.3, 0.9], "r²SCAN+rVV10": [1.87, 1.92, -6.7, -3.1, -0.7], "optB88-vdW": [1.63, 1.7, -4.3, -1.2, 1.0], "RPBE": [1.31, 1.49, -2.0, 0.7, 2.6], "bonds_at_the_saddle": "Cl–H 1.43 Å", "log10_prefactor": 13.7}, {"step": "HCl* → HCl(g)", "times": "2", "rev-vdW-DF2": [0.25, 0.25, 11.9, 12.2, 12.4], "r²SCAN+rVV10": [0.24, 0.24, 11.9, 12.2, 12.4], "optB88-vdW": [0.28, 0.28, 11.5, 11.9, 12.2], "RPBE": [0.01, 0.01, 13.0, 13.1, 13.1], "log10_prefactor": 14.4}, {"step": "Ti* → Ti(s)", "reaction_energy_eV": {"rev-vdW-DF2": 0.47, "r²SCAN+rVV10": 0.6, "optB88-vdW": 0.43, "RPBE": 0.49}}, {"step": "1/2 Ti(s) + Si* → 1/2 TiSi2(s)", "times": "2", "reaction_energy_eV": {"rev-vdW-DF2": -0.81, "r²SCAN+rVV10": -0.82, "optB88-vdW": -0.71, "RPBE": -0.78}}]}, {"dose": "SiH3CH3", "sum": "2 SiH3CH3(g) → 2 H2(g) + 2 CH4(g) + 2 Si*", "steps": [{"step": "SiH3CH3(g) → SiH3CH3*", "times": "2", "rev-vdW-DF2": [-0.33, 0.0, 5.1, 5.0, 4.9], "r²SCAN+rVV10": [-0.33, 0.0, 5.1, 5.0, 4.9], "optB88-vdW": [-0.35, 0.0, 5.1, 5.0, 5.0], "RPBE": [0.3, 0.3, -1.1, -0.4, 0.2]}, {"step": "SiH3CH3* → SiH2CH3* + H*", "times": "2", "note": "Its top is the highest of several saddles.", "rev-vdW-DF2": [-1.14, 0.06, 11.8, 11.8, 11.8], "r²SCAN+rVV10": [-1.33, 0.0, 12.8, 12.6, 12.5], "optB88-vdW": [-1.06, 0.17, 10.6, 10.8, 10.9], "RPBE": [-1.01, 0.19, 10.4, 10.6, 10.8], "bonds_at_the_saddle": "Si–H 1.90 Å", "log10_prefactor": 12.3}, {"step": "SiH2CH3* → SiHCH3* + H*", "times": "2", "rev-vdW-DF2": [-0.07, 0.38, 9.5, 10.1, 10.5], "r²SCAN+rVV10": [-0.2, 0.41, 9.1, 9.8, 10.2], "optB88-vdW": [0.02, 0.47, 8.5, 9.2, 9.8], "RPBE": [-0.02, 0.46, 8.7, 9.4, 9.9], "bonds_at_the_saddle": "Si–H 1.83 Å", "log10_prefactor": 13.4}, {"step": "SiHCH3* → SiCH3* + H*", "times": "2", "rev-vdW-DF2": [-0.45, 0.24, 11.6, 12.0, 12.3], "r²SCAN+rVV10": [-0.46, 0.37, 10.2, 10.9, 11.3], "optB88-vdW": [-0.38, 0.32, 10.7, 11.3, 11.6], "RPBE": [-0.47, 0.24, 11.7, 12.0, 12.3], "bonds_at_the_saddle": "Si–H 2.17 Å", "log10_prefactor": 14.1}, {"step": "SiCH3* + H* → CH4* + Si*", "times": "2", "rev-vdW-DF2": [0.56, 2.09, -8.2, -4.4, -1.7], "r²SCAN+rVV10": [0.7, 2.25, -9.9, -5.8, -2.9], "optB88-vdW": [0.44, 2.17, -9.0, -5.1, -2.3], "RPBE": [0.36, 2.05, -7.7, -4.0, -1.4], "bonds_at_the_saddle": "C–Si 2.19 Å, C–H 1.38 Å", "log10_prefactor": 14.0}, {"step": "CH4* → CH4(g)", "times": "2", "rev-vdW-DF2": [11.5, 11.6, 11.6], "r²SCAN+rVV10": [0.12, 0.12, 11.6, 11.6, 11.6], "optB88-vdW": [0.16, 0.16, 11.2, 11.3, 11.3], "RPBE": [-0.05, 0.0, 13.0, 13.1, 12.9], "log10_prefactor": 12.7}, {"step": "2 H* → H2*", "times": "2", "note": "Its top is the highest of several saddles.", "rev-vdW-DF2": [0.77, 0.95, 3.6, 5.5, 6.8], "r²SCAN+rVV10": [0.99, 1.16, 1.5, 3.7, 5.3], "optB88-vdW": [0.72, 0.92, 4.0, 5.9, 7.1], "RPBE": [0.57, 0.84, 4.9, 6.5, 7.7], "bonds_at_the_saddle": "H–H 0.77 Å", "log10_prefactor": 13.9}, {"step": "H2* → H2(g)", "times": "2", "rev-vdW-DF2": [0.05, 0.05, 11.1, 11.0, 11.0], "r²SCAN+rVV10": [0.04, 0.04, 11.2, 11.1, 11.0], "optB88-vdW": [0.06, 0.06, 11.0, 10.9, 10.9], "RPBE": [-0.01, 0.0, 11.7, 11.5, 11.4], "log10_prefactor": 11.5}]}]}, "competing_reactions": {"fastest_steps_of_each_reactant_and_ligand": {"Ti(N(CH3)2)2Cl2*": [{"step": "Ti(N(CH3)2)2Cl2* → Ti(N(CH3)2)2Cl* + Cl*", "values": "as above"}, {"step": "Ti(N(CH3)2)2Cl2* → Ti(N(CH3)2)Cl2* + N(CH3)2*", "rev-vdW-DF2": [-0.36, 0.43, 8.3, 9.1, 9.7], "r²SCAN+rVV10": [-0.37, 0.46, 7.9, 8.8, 9.4], "optB88-vdW": [-0.39, 0.38, 8.8, 9.5, 10.0], "RPBE": [-0.53, 0.41, 8.5, 9.3, 9.8], "bonds_at_the_saddle": "Ti–N 3.33 Å", "log10_prefactor": 12.9}, {"step": "Ti(N(CH3)2)2Cl2* + Si* → Ti(N(CH3)2)2Cl* + SiCl*", "rev-vdW-DF2": [-0.22, 0.52, 6.4, 7.3, 8.0], "r²SCAN+rVV10": [-0.25, 0.61, 5.5, 6.6, 7.4], "optB88-vdW": [-0.14, 0.58, 5.8, 6.9, 7.6], "RPBE": [-0.39, 0.55, 6.2, 7.2, 7.9], "bonds_at_the_saddle": "Ti–Cl 2.37 Å, Cl–Si 2.78 Å", "log10_prefactor": 12.0}, {"step": "Ti(N(CH3)2)2Cl2* → Ti(N(CH3)2)2Cl2(g)", "rev-vdW-DF2": [1.69, 1.69, 4.0, 6.9, 8.9], "r²SCAN+rVV10": [1.89, 1.89, 1.8, 5.1, 7.4], "optB88-vdW": [1.66, 1.66, 4.2, 7.1, 9.1], "RPBE": [-0.32, 0.0, 13.0, 13.1, 13.1], "log10_prefactor": 21.7}], "SiH3CH3*": [{"step": "SiH3CH3* → SiH3CH3(g)", "rev-vdW-DF2": [0.33, 0.33, 12.5, 12.9, 13.1], "r²SCAN+rVV10": [0.33, 0.33, 12.5, 13.0, 13.1], "optB88-vdW": [0.35, 0.35, 12.3, 12.8, 13.1], "RPBE": [-0.3, 0.0, 13.0, 13.1, 13.1], "log10_prefactor": 15.8}, {"step": "SiH3CH3* → SiH2CH3* + H*", "values": "as above"}, {"step": "SiH3CH3* → SiH3* + CH3*", "rev-vdW-DF2": [-1.11, -3.2, -0.6, 1.2], "r²SCAN+rVV10": [-1.31, 1.51, -3.8, -1.1, 0.8], "optB88-vdW": [-1.02, 1.56, -4.3, -1.5, 0.5], "RPBE": [-0.85, 1.64, -5.2, -2.2, -0.2], "bonds_at_the_saddle": "C–Si 2.29 Å", "log10_prefactor": 12.2}], "N(CH3)2*": [{"step": "N(CH3)2* → CH3NCH2* + H*", "rev-vdW-DF2": [0.35, 1.37, -0.1, 2.2, 3.8], "r²SCAN+rVV10": [0.28, -0.9, 1.5, 3.2], "optB88-vdW": [0.37, 1.43, -0.6, 1.8, 3.4], "RPBE": [0.43, 1.5, -1.4, 1.1, 2.9], "bonds_at_the_saddle": "C–H 1.55 Å", "log10_prefactor": 14.3}]}, "the_precursor_alone": {"about": "One dose and purge of the precursor on the clean face at 400 °C, in rev-vdW-DF2's simulation.", "gases_given_off_less_taken_up_per_nm2": {"H2(g)": 6.6, "CH3NCH2(g)": 6.5, "Ti(N(CH3)2)2Cl2(g)": -3.8, "TiCl4(g)": 1.6, "TiCl3(g)": 0.18}, "left_on_each_nm2": {"Si*": 3.5, "C*": 2.3, "N*": 1.1, "TiCl*": 0.43}, "one_of_its_routes": "1/2 TiSi2(s) + Ti(N(CH3)2)2Cl2(g) → TiSi(s) + 1/2 TiCl4(g) + 2 CH3NCH2(g) + H2(g)", "steps": [{"step": "Ti(N(CH3)2)2Cl2(g) → Ti(N(CH3)2)2Cl2*", "values": "as above"}, {"step": "Ti(N(CH3)2)2Cl2* → Ti(N(CH3)2)2Cl* + Cl*", "values": "as above"}, {"step": "Ti(N(CH3)2)2Cl* → Ti(N(CH3)2)Cl* + N(CH3)2*", "values": "as above"}, {"step": "Ti(N(CH3)2)Cl* → Ti(N(CH3)2)* + Cl*", "values": "as above"}, {"step": "Ti(N(CH3)2)* → Ti(CH3NCH2)* + H*", "values": "as above"}, {"step": "Ti(CH3NCH2)* → Ti* + CH3NCH2*", "values": "as above"}, {"step": "N(CH3)2* → CH3NCH2* + H*", "values": "as above"}, {"step": "CH3NCH2* → CH3NCH2(g)", "times": "2", "values": "as above"}, {"step": "Ti* + Cl* → TiCl*", "times": "1/2", "values": "as above"}, {"step": "TiCl* + Cl* → TiCl2*", "times": "1/2", "rev-vdW-DF2": [0.32, 0.61, 6.3, 7.5, 8.2], "r²SCAN+rVV10": [0.4, 0.54, 7.1, 8.1, 8.8], "optB88-vdW": [0.3, 0.57, 6.8, 7.8, 8.6], "RPBE": [0.35, 0.37, 8.9, 9.6, 10.1], "bonds_at_the_saddle": "Ti–Cl 3.16 Å", "log10_prefactor": 12.8}, {"step": "TiCl2* + Cl* → TiCl3*", "times": "1/2", "rev-vdW-DF2": [0.18, 0.63, 5.9, 7.1, 7.9], "r²SCAN+rVV10": [0.18, 0.71, 5.0, 6.3, 7.3], "optB88-vdW": [0.02, 0.45, 7.8, 8.6, 9.2], "RPBE": [0.4, 0.49, 7.4, 8.3, 9.0], "bonds_at_the_saddle": "Ti–Cl 3.35 Å", "log10_prefactor": 12.6}, {"step": "TiCl3* + Cl* → TiCl4*", "times": "1/2", "rev-vdW-DF2": [1.39, 1.39, -0.5, 2.0, 3.7], "r²SCAN+rVV10": [1.55, 1.55, -1.8, 0.9, 2.8], "optB88-vdW": [1.29, 1.31, -0.1, 2.3, 4.0], "RPBE": [0.34, 0.88, 4.5, 6.1, 7.2], "bonds_at_the_saddle": "Ti–Cl 2.37 Å", "log10_prefactor": 14.3}, {"step": "TiCl4* → TiCl4(g)", "times": "1/2", "rev-vdW-DF2": [0.44, 0.44, 11.6, 12.2, 12.6], "r²SCAN+rVV10": [0.45, 0.45, 11.5, 12.1, 12.5], "optB88-vdW": [0.56, 0.56, 10.3, 11.2, 11.7], "RPBE": [-0.24, 0.0, 13.0, 13.1, 13.1], "log10_prefactor": 16.1}, {"step": "2 H* → H2*", "values": "as above"}, {"step": "H2* → H2(g)", "values": "as above"}, {"step": "Ti* → Ti(s)", "times": "1/2", "values": "as above"}, {"step": "TiSi2(s) → TiSi(s) + Si*", "reaction_energy_eV": {"rev-vdW-DF2": 0.1, "r²SCAN+rVV10": 0.0, "optB88-vdW": -0.03, "RPBE": 0.07}}, {"step": "1/2 Ti(s) + Si* → 1/2 TiSi2(s)", "values": "as above"}]}, "by_thermodynamics": {"about": "Each reactant's most favourable overall reaction by itself or with the film, whatever its rate, among the calculated solids and this network's gases, by rev-vdW-DF2's free energy at 300 °C.", "Ti(N(CH3)2)2Cl2": {"reaction": "11/6 TiSi2(s) + Ti(N(CH3)2)2Cl2(g) → 11/3 SiC(s) + 1/3 TiC(s) + 2 TiN(s) + 1/2 TiCl4(g) + 6 H2(g)", "electronic energy, and free energy at 200, 300 and 400 °C with each gas at 1 bar, in eV": {"rev-vdW-DF2": [-4.0, -7.86, -8.39, -8.93], "r²SCAN+rVV10": [-4.29, -8.15, -8.68, -9.22], "optB88-vdW": [-4.66, -8.53, -9.05, -9.59], "RPBE": [-1.67, -5.54, -6.07, -6.61]}, "agreement": "The functionals agree on the sign at 300 °C, where they differ by up to 2.98 eV, or 37% of its mean size."}, "SiH3CH3": {"reaction": "SiH3CH3(g) → SiC(s) + 3 H2(g)", "electronic energy, and free energy at 200, 300 and 400 °C with each gas at 1 bar, in eV": {"rev-vdW-DF2": [-0.01, -1.2, -1.38, -1.57], "r²SCAN+rVV10": [0.08, -1.11, -1.29, -1.48], "optB88-vdW": [0.03, -1.17, -1.35, -1.53], "RPBE": [0.6, -0.59, -0.77, -0.96]}, "agreement": "The functionals agree on the sign at 300 °C, where they differ by up to 0.61 eV, or 51% of its mean size."}}, "decomposition_in_the_gas": {"method": "Single points in Gaussian bases in our DFT code, on PBE0-D3(BJ) structures, for the single steps that a search with the learned potential OrbMol-v2 found likeliest. Saddles have transition-state theory's rates, and bonds that break without one a ceiling, from rejoining at every collision. The rates are for 10 Pa of the vapour in 100 Pa of N2, and are forward ones alone, so less is lost where the products rejoin. Surfaces, chains and routes of several steps aren't counted, and can be far faster. Against 5 measured rates of silanes' and aluminium alkyls' eliminations at high pressure, the rates were off by a mean factor of 18.1 in ωB97M-V, 19.8 in PBE0-D3(BJ) and 86.0 in r²SCAN-D4. As free-energy barriers, in ωB97M-V, 8 differences between them of over 0.2 eV (0.68 on average) were 29% off, and 100% had the right sign. So ωB97M-V missed our pass mark (tenfold, with differences under 50% off and 85% right in sign). No transition metal's rate was checked, nor the slowing at low pressure. These rates aren't in the simulation.", "Ti(N(CH3)2)2Cl2": {"fastest_at_400_°C": "Ti(N(CH3)2)2Cl2 → Ti(CH3NCH2)Cl2 + HN(CH3)2", "log10 of the calculated channels' forward rate per second at 200, 300 and 400 °C": {"ωB97M-V": [-5.5, -2.4, -0.1], "PBE0-D3(BJ)": [-4.7, -1.2, 0.9], "r²SCAN-D4": [-6.1, -1.7, 0.5], "ωB97M(2)": [-5.4, -2.3, -0.1], "CCSD(T)": [-5.7, -2.2, 0.0]}}, "SiH3CH3": {"fastest_at_400_°C": "SiH3CH3 → SiHCH3 + H2", "doubts": ["This molecule is one of the check's. At 915 °C and high pressure, ωB97M-V's rate for single molecules is 1.8 times too slow."], "log10 of the calculated channels' forward rate per second at 200, 300 and 400 °C": {"ωB97M-V": [-14.1, -9.2, -5.7], "PBE0-D3(BJ)": [-12.9, -8.2, -4.9], "r²SCAN-D4": [-12.6, -7.9, -4.7], "ωB97M(2)": [-15.1, -10.0, -6.4], "CCSD(T)": [-14.6, -9.5, -6.0]}}}}, "simulated_growth": {"about": "Simulated every 25 °C. Growth is the metal's atoms a nm² in the last cycle, and counts from 0.15. It's unlimited, as in chemical vapour deposition, if it's over 30 or if a dose of the precursor by itself still deposits over a quarter as much after 200 to 1,900 s of it, on the shared steps, which lack any traps or routes that this cycle's add. That deposit may then still be changing, by tenfold or more. What one reactant deposits otherwise is named at about that share, and etching is a net loss of the metal. Such rates assume an endless supply of gas. Self-limited growth needn't be saturated, since the cycle may clear the residues that stop a reactant by itself. A window is where growth is self-limited, the metal's share of the deposit is within 9 at.% of the film's, the precursor doesn't go on depositing with its residues, and no foreign solid is named. One is named only if it's favoured at the end of every dose (in unlimited growth, of the precursor's), among the elements and the incomplete set of compounds, nearly all binary, that were calculated. The face also has to hold over one atom a nm² of each of its foreign elements, even if only in whole ligands, so a solid may be favoured within a window too. Of several, the one that gains most for each of its atoms is named, though another may be more stable. All four functionals put every checked deposition from a halide, a carbonyl or RuO4 too far uphill, by about half of its enthalpy's mean size, so a lack of growth, or etching, may be false even where they agree.", "doubt": "Any metal from the precursor by itself grows at this compound face's rates, though it would soon cover the face, so such growth may be false. The precursor's carbon has no sink in the model's main runs, so any that stays shuts the face, and limits the growth by assumption. A lack of deposition by the precursor alone, or a window's upper end, is therefore no sign that it's stable. In the other limit, if its carbon can also become graphite with no barrier, which may be too easy, the precursor alone first goes on depositing at 175 °C in rev-vdW-DF2. Only bare C atoms and chains become graphite, so any other fragments can jam the face, and delay that by over 100 K.", "rev-vdW-DF2": {"outcomes": {"50 °C": "no growth of TiSi2, with solid Si3N4 favoured", "75 to 100 °C": "no growth of TiSi2, with solid C favoured", "125 to 175 °C": "no growth of TiSi2, with solid TiN favoured", "200 to 250 °C": "no growth of TiSi2, with solid C favoured", "275 to 300 °C": "no growth of TiSi2, with solid C favoured; the precursor by itself deposits more if its residues can form TiC", "325 to 650 °C": "no growth of TiSi2, with solid SiC favoured; the precursor by itself deposits more if its residues can form TiC"}, "°C": [100, 150, 200, 250, 300, 350, 400], "Ti in a cycle": [0, 0, 0, 0, 0, 0, 0], "Si in a cycle": [0, 0, 0, 0, 0, 0, 0], "Ti from the precursor alone, with no sink for its carbon": [0, 0.03, 0.018, 0.011, 0.006, 0.0079, 0.0077], "the same if its residues can form solids": [0, 0.03, 0.015, 0.06, 0.38, 4.2, 14], "Ti from the precursor alone, if its residues can form solids, and its carbon graphite, with no barrier": [0, 0.057, 0.075, 0.14, 0.98, 10, 40], "C left in broken ligands by its first dose": [8.8, 7.8, 6.6, 4.4, 2.3, 2.3, 2.3], "at_400_°C_where_the_cycles_give_no_growth": {"left_on_each_nm2": {"Si*": 15, "C2*": 5.7, "C*": 0.55}, "most_limiting_step": "Ti(N(CH3)2)2Cl2* → Ti(CH3NCH2)(N(CH3)2)Cl2* + H*, in the dose and purge of Ti(N(CH3)2)2Cl2. Its barrier on the bare face is 0.75 eV. Made ten times faster both ways, it raises the growth a few cycles later from 2.3e-08 to 2.1e-07, the most of 24 tried that pile up no residue. Over the last 20 of 200 more cycles the mean growth is 2.1e-07 with that haste, and 2.3e-08 without."}}, "r²SCAN+rVV10": {"outcomes": {"50 °C": "no growth of TiSi2, with solid TiN favoured", "75 to 125 °C": "no growth of TiSi2, with solid Si3N4 favoured", "150 to 250 °C": "no growth of TiSi2, with solid TiN favoured", "275 to 300 °C": "no growth of TiSi2, with solid C favoured", "325 to 650 °C": "no growth of TiSi2, with solid SiC favoured; the precursor by itself deposits more if its residues can form TiC"}, "°C": [100, 150, 200, 250, 300, 350, 400], "Ti in a cycle": [0, 0.0052, 0, 0, 0, 0, 0], "Si in a cycle": [0, 0, 0, 0, 0, 0, 0], "Ti from the precursor alone, with no sink for its carbon": [0, 0, 0.025, 0, 0, 0, 0.0097], "the same if its residues can form solids": [0, 0, 0.025, 0.043, 0.12, 0.56, 4.9], "Ti from the precursor alone, if its residues can form solids, and its carbon graphite, with no barrier": [0, 0, 0.074, 0, 0.36, 2.1, 12], "still_changing_in_the_last_cycle": "300 °C", "C left in broken ligands by its first dose": [5.7, 9.2, 8.6, 5.2, 2.6, 2.3, 2.3], "at_400_°C_where_the_cycles_give_no_growth": {"left_on_each_nm2": {"Si*": 15, "C2*": 7.2, "C*": 0.24}, "most_limiting_step": "Ti(N(CH3)2)2Cl2* → Ti(CH3NCH2)(N(CH3)2)Cl2* + H*, in the dose and purge of Ti(N(CH3)2)2Cl2. Its barrier on the bare face is 0.75 eV. Made ten times faster both ways, it raises the growth a few cycles later from 1.5e-08 to 4.8e-08, the most of 28 tried that pile up no residue. Over the last 20 of 200 more cycles the mean growth is 6.7e-08 with that haste, and 1.7e-08 without."}}, "optB88-vdW": {"outcomes": {"50 to 75 °C": "no growth of TiSi2, with solid Si3N4 favoured", "100 to 225 °C": "no growth of TiSi2, with solid TiN favoured", "250 °C": "no growth of TiSi2, with solid C favoured", "275 to 325 °C": "no growth of TiSi2, with solid C favoured; the precursor by itself deposits more if its residues can form TiC", "350 to 650 °C": "no growth of TiSi2, with solid SiC favoured; the precursor by itself deposits more if its residues can form TiC"}, "°C": [100, 150, 200, 250, 300, 350, 400], "Ti in a cycle": [0, 0, 0, 0, 0, 0, 0], "Si in a cycle": [0, 0, 0, 0.0091, 0, 0, 0], "Ti from the precursor alone, with no sink for its carbon": [0, 0.02, 0.015, 0, 0.023, 0.02, 0.011], "the same if its residues can form solids": [0, 0.024, 0.022, 0.051, 0.93, 4.8, 22], "Ti from the precursor alone, if its residues can form solids, and its carbon graphite, with no barrier": [0, 0.027, 0.014, 0.15, 2.1, 12, 57], "C left in broken ligands by its first dose": [6.9, 7.3, 5.6, 5.2, 2.4, 2.3, 2.3], "at_400_°C_where_the_cycles_give_no_growth": {"left_on_each_nm2": {"Si*": 15, "C2*": 3.3, "C*": 1.8}, "most_limiting_step": "Ti(N(CH3)2)2Cl2* → Ti(N(CH3)2)2Cl* + Cl*, in the dose and purge of Ti(N(CH3)2)2Cl2. Its barrier on the bare face is 0.13 eV. Made ten times faster both ways, it raises the growth a few cycles later from 1.8e-08 to 1.1e-07, the most of 21 tried that pile up no residue. Over the last 20 of 200 more cycles the mean growth is 1.1e-07 with that haste, and 1.8e-08 without."}}, "RPBE": {"outcomes": {"50 to 325 °C": "no growth of TiSi2", "350 to 375 °C": "no growth of TiSi2, with solid TiC favoured", "400 °C": "no growth of TiSi2, with solid SiC favoured", "425 to 600 °C": "no growth of TiSi2, with solid C favoured", "625 to 650 °C": "no growth of TiSi2, with solid SiC favoured"}, "°C": [100, 150, 200, 250, 300, 350, 400], "Ti in a cycle": [0, 0, 0, 0, 0, 0, 0], "Si in a cycle": [0, 0, 0, 0, 0.0052, 0.014, 0.022], "Ti from the precursor alone, with no sink for its carbon": [0, 0, 0, 0, 0, 0, 0], "Ti from the precursor alone, if its residues can form solids, and its carbon graphite, with no barrier": [0, 0, 0, 0, 0, 0, 0], "still_changing_in_the_last_cycle": "400 to 425 and 550 °C", "C left in broken ligands by its first dose": [0, 0, 0, 0, 0, 0, 0], "at_400_°C_where_the_cycles_give_no_growth": {"left_on_each_nm2": {"Si*": 3.8, "C*": 3.2}, "most_limiting_step": "None was confirmed. Making SiH3CH3* → SiH2CH3* + H* ten times faster both ways raises the growth a few cycles later from 5.8e-09 to 1.3e-08, the most of 1 tried that pile up no residue, but that gain fades. Over the last 20 of 200 more cycles the mean growth is about 0 with that haste, and 2.7e-10 without. No other step was followed so long."}}, "rev-vdW-DF2, if every adsorbate crowds every other": {"50 to 75 °C": "no growth of TiSi2, with solid TiN favoured", "100 to 200 °C": "no growth of TiSi2, with solid C favoured", "225 to 275 °C": "no growth of TiSi2, with solid TiN favoured", "300 °C": "no growth of TiSi2, with solid C favoured", "325 °C": "no growth of TiSi2, with solid SiC favoured", "350 to 500 °C": "no growth of TiSi2", "525 to 650 °C": "no growth of TiSi2; the precursor by itself deposits more if its residues can form TiC"}, "rev-vdW-DF2, if a metal atom can join or leave the film with one halogen, as at a kink": {"50 °C": "no growth of TiSi2, with solid Si3N4 favoured", "75 to 100 °C": "no growth of TiSi2, with solid C favoured", "125 to 175 °C": "no growth of TiSi2, with solid TiN favoured", "200 to 250 °C": "no growth of TiSi2, with solid C favoured", "275 to 300 °C": "no growth of TiSi2, with solid C favoured; the precursor by itself deposits more if its residues can form TiC", "325 to 650 °C": "no growth of TiSi2, with solid SiC favoured; the precursor by itself deposits more if its residues can form TiC"}}, "one_simulated_cycle": {"about": "Cycle 100 of rev-vdW-DF2's simulation at 400 °C, on each nm². Only the largest amounts are given.", "doses": [{"dose": "Ti(N(CH3)2)2Cl2", "gases_given_off_less_taken_up": {}, "left_after_its_purge": {"Si*": 15, "C2*": 5.7, "C*": 0.55}, "change_in_solids": {}}, {"dose": "SiH3CH3", "gases_given_off_less_taken_up": {}, "left_after_its_purge": {"Si*": 15, "C2*": 5.7, "C*": 0.55}, "change_in_solids": {}}]}, "simulated_window_up_to_400_°C": {"rev-vdW-DF2": "none", "r²SCAN+rVV10": "none", "optB88-vdW": "none", "RPBE": "none", "agreement": "No functional has one.", "rev-vdW-DF2, if every adsorbate crowds every other": "none", "rev-vdW-DF2, if a metal atom can join or leave the film with one halogen, as at a kink": "none"}}